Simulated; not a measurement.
{"formula": "CsBeCrS3", "space_group": "Cmcm", "property": "altermagnetism and spin splitting", "method": {"name": "r²SCAN", "program": "dft", "known_error": "Its classing of a given order agreed with a second analysis for all 137 antiferromagnets in our tests, and r²SCAN overstated the largest splitting by 40% in the one metal that we set against photoemission (Yang et al., arXiv:2405.12575)."}, "notes": ["These values belong to the calculated collinear order, which may well not be the real one, and another order would have others.", "The remaining notes are on the crystal's structure and ground state.", "r²SCAN can choose the wrong magnetic order, or give one to a crystal that really has none."], "caution": "Some of these results are doubtful; see the notes after them.", "structure": {"cell": {"a": 3.611, "b": 15.368, "c": 9.458}, "sites": [["Cs", "4c", 0, 0.2594, 0.25], ["Be", "4c", 0, 0.5333, 0.25], ["Cr", "4a", 0, 0, 0], ["S", "4c", 0, 0.9531, 0.25], ["S", "8f", 0, 0.3997, 0.5593]], "relaxed_in": "r²SCAN", "starting_structure": "a calculated one from the Open Quantum Materials Database"}, "values": {"is_altermagnet": true, "largest_spin_moment_within_a_sphere_μB": 2.8, "wave_type": "d", "mean_splitting_in_the_top_1_eV_of_filled_states_eV": 0.014, "mean_splitting_in_the_bottom_1_eV_of_empty_states_eV": 0.003, "largest_splitting_in_those_filled_states_eV": 0.097, "is_clearly_below_other_sorts_of_order": false, "best_other_order_less_best_altermagnet_meV_per_magnetic_atom": 0.0}, "ground_state": {"method": "r²SCAN", "program": "dft", "energy_above_hull_meV_per_atom": 0, "magnetic_order": "antiferromagnetic"}, "notes_on_the_results": {"notes": ["In the calculated order, spins are parallel out to 3.61 Å, and opposed in all of the Cr–Cr pairs at 4.73 Å and in all at 5.95 Å. The real crystal's pattern can be another.", "It is an altermagnet, of d-wave type. No translation or inversion takes one spin's atoms to the other's, but a twofold rotation does. So the two spins' bands are split, with a sign that changes across two surfaces through Γ. Of the orders that were searched, the best that isn't an altermagnet lies within 0.5 meV per Cr of it, which is too close to rank. That compares the best order of each sort on the structure and k-points of the search's rougher runs, and so leaves out what each gains by relaxing. The two oppose about the same shares of the near pairs of spins, so a list of orders by those shares may show them as one. An order that alternates from cell to cell is no altermagnet. For each of the 5 distinct ways to double the cell, the one that is most like this order was also run, with no atom moved from this order's own relaxed structure. The lowest of those, which alternates across the (010) planes, lies within 0.5 meV per Cr of it, which is too close to rank. The energy that is given for the best other order counts the lowest of the doubled cells too.", "The splittings leave out spin–orbit coupling, and are between each band and the same band of the other spin at its k-point. A mean splitting is over a mesh of 251 k-points that is skewed to keep off the planes where symmetry allows no splitting. The largest splitting found in the top 1 eV of the filled states is 0.097 eV, between −0.61 and −0.51 eV from the valence top, at a point near k = (0, 0.5, 0.33). Bands are paired in order of energy, which understates a splitting where they cross. Here k is in the reciprocal axes of the conventional cell.", "The remaining notes are on the crystal's structure and ground state.", "Without a U, the gap in r²SCAN of a compound with moments on an open d shell can be several times too narrow."]}, "run_times": {"this_property": ["r²SCAN single point with band energies (12 atoms, 160 k-points, bands at 125 k-points, spin-polarised): 34 s on 16 vCPUs (Intel Xeon).", "r²SCAN single point (12 atoms, 80 k-points, spin-polarised): 21 s on 4 vCPUs (Intel Xeon).", "r²SCAN single point, 5 runs (24 atoms, 40 k-points, spin-polarised): 14 to 25 s each on 16 vCPUs (Intel Xeon), summing to 94 s.", "Together these used 36 vCPU-minutes."]}}